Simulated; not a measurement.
{"film": "amorphous InGaZnO₄ (cooled at 270 K/ps)", "defect": "one H in an oxygen vacancy", "method": "Plane-wave PAW DFT in VASP 6.6.1, with the potentials In_d, Ga_d_GW, Zn, O and H, at 450 eV, in a periodic amorphous cell of about 72 metal atoms, made self-consistent at the one k-point (¼, ¼, ¼). Each run begins with a rough one in PBEsol, which in a charged cell gives a BRMIX warning, as it starts from neutral atoms. Every run is a single point at a structure that r²SCAN relaxed in our DFT code, in a cell that a learned potential had quenched. A defect's structure is a minimum from a search about one site. It needn't be the lowest there, nor its charge the stable one. The cell has one defect for about 100 O, and a uniform background cancels any charge. Its O are matched to the perfect film's by the least movement, which also names any vacant site, and a distance from the defect is from the nearest of that site and its H. r²SCAN and LAK are meta-GGAs, and HSE06 is a screened hybrid. A shift is a core electron's binding energy, as XPS sees it, less its element's mean in the perfect cell. An initial-state shift has no hole, and is that of the depth of r²SCAN's 1s level, for the metals too. A shift with the hole comes from the cost in total energy of taking an electron from one atom's O 1s, In 3d, Ga 2p or Zn 2p shell and out of the cell, while the valence electrons relax, without spin, and the atoms and the other core electrons are held. That cost less the 1s level's depth is set against its mean over eight O, or two atoms of that metal, drawn at random from the perfect cell, and the difference is added to the initial-state shift. A defect's cell is aligned with the perfect one on the levels of the half of the atoms that lie furthest from the defect. The atoms described are any hydroxyl's O, the nearest metal to any H on metal and, where electrons are trapped, the nearby metal or pair of metals whose spheres gain most s electrons in r²SCAN. Beside an H, those must also match the metals that hold the electrons in our DFT code. If that leaves no O or no metal, the most changed one is added, which is that within 4 Å whose 1s level the defect moves most, up or down. In, Ga and Zn count as bonded to O within 2.65, 2.35 and 2.5 Å, and to H within 2.45, 2.2 and 2.25, and H to O within 1.3.", "film's_making": "The film is modelled by 8 cubic, periodic and stoichiometric cells of 168 atoms, with no surface and no hydrogen of their own. A learned potential cooled each from a melt, at 270 K/ps from 1,900 to 700 K, at no pressure. r²SCAN relaxed the cells to zero pressure, though a cube keeps a shear stress of about 1 GPa, and aged them: it put a vacancy (neutral, and +2) or a proton at each O, or a hydride beside each metal atom, relaxed, undid that and relaxed again, and kept any form that was over 0.04 eV lower with no O–O or metal–metal bond. A wider search can still find lower ones. A sputtered or ALD film isn't made so, and its structure may differ.", "known_errors": "An initial-state shift can have the wrong sign beside a defect: in our first 450 or so defects, r²SCAN's hole added 0.4 to 1.0 eV at a hydroxyl, and took 0.3 to 1.0 eV from a metal with trapped electrons, 0.2 ± 0.1 from a hydride's metal and 0.1 ± 0.2 from an O beside a vacancy. Beside a charged defect that was alone, with no free carriers, the shifts would be roughly 0.2 eV higher for each positive charge and lower for each negative one, which can be 100% of them, and that isn't added. The few drawn atoms leave the zero of the shifts with a hole unsure by about 0.04 eV, or 8% of a shift of 0.5 eV. In five defects' cells, a cutoff of 600 eV or four k-points moved r²SCAN's shifts by at most 0.01 eV, or 2% of their mean size. Between gases, such shifts were within about 5% of those of PySCF with all electrons, though each metal had only two or three gases. No larger cell was tried, and no second code has repeated a film.", "lab_check": "Against hydroxyls' measured O 1s shifts in eight crystalline hydroxides and oxyhydroxides, r²SCAN's were 14% (0.16 eV) off on average, mostly too small, which passes our bar of 25%. LAK's and HSE06's were 12% off. In amorphous InGaZnO₄, ZnGa₂O₄ and ZnAl₂O₄, seven separations of O 1s from a metal's line, less the same in that metal's own oxide, were 92% (0.23 eV) off in r²SCAN, which misses that bar, though the sources themselves scatter by 0.1 to 0.3 eV. The shifts of metal–metal bonds in GaSe and InSe had the right sign and were 33% too small, but are too few for a test. No shift at a vacancy or a hydride was checked.", "series": "XPS shifts: single H atoms in oxygen vacancies in amorphous InGaZnO₄ (cooled at 270 K/ps)", "cell": {"name": "cell 5, site 145", "atoms_with_no_defect": "In24 Ga24 Zn24 O96", "side_Å": 12.91, "film's_density_g/cm³": 5.75}, "charge": "−1", "hydrogen_is": "H on metal", "metals_about_the_vacant_site_in_the_perfect_film": "In2Ga", "atoms_within_4_Å_of_the_defect_or_described_below,_by_their_numbers_in_this_cell,_xyz_in_Å": "the vacant site: -1.20 -1.93 2.85; H 167: 0.00 0.00 0.00; Zn 51: -0.95 -2.98 3.86; Ga 29: -0.67 1.48 0.68; In 6: 0.50 -1.16 2.70; In 19: 0.64 -1.49 -1.21; Zn 70: -2.36 -0.13 2.68; O 108: -0.59 1.97 -1.36; O 147: 0.52 -2.40 0.71; O 165: -2.39 0.37 0.87; Zn 52: -1.22 -3.29 0.60; O 111: -3.33 -0.77 4.07; O 104: 1.01 2.42 0.85; O 87: 2.48 -0.39 -1.17; O 139: -2.53 -3.33 4.87; In 22: 2.53 1.19 0.19; O 127: -0.54 0.81 2.69; O 119: -3.89 -2.61 2.05; Ga 46: -3.89 -2.53 3.92; O 142: 0.46 -0.12 -2.97; O 126: 2.28 -0.17 1.97; O 96: -2.12 -4.64 1.60; Ga 36: -1.02 1.07 -2.85; In 10: -3.03 -0.52 -0.93; O 85: 0.51 -3.93 4.69; O 160: 1.50 -0.46 4.55; O 155: -1.90 2.94 0.81; O 121: -2.22 -0.35 -2.85; O 133: -2.55 -2.55 -0.63; O 156: -0.39 -2.76 -2.50", "about_this_form": ["Its H is bonded as at charge +1, and metals nearby trap the two further electrons. Except in Ga-rich films with no In, such forms nearly always lie over their site's form at +1 in HSE06, even with the Fermi level at the conduction edge.", "The film doesn't go back once this defect is undone, so its changes include a lasting rearrangement."], "atoms": [{"line": "O 1s of atom 155", "is": "the most changed O within 4 Å", "neighbours_(and_how_many_O_each_metal_has)": "Ga at 1.91 Å (5 O), Ga at 1.91 Å (5 O), In at 2.20 Å (5 O)", "from_the_defect_Å": 3.59, "in_the_perfect_film": "Ga at 1.86 Å (5 O), Ga at 1.86 Å (4 O), In at 2.34 Å (5 O)", "moved_from_there_Å": 0.17, "initial-state_shift_in_r²SCAN_eV": -0.28, "of_which_the_change_from_the_perfect_film_eV": -0.56, "shift_with_the_hole_eV": {"r²SCAN": -0.24, "LAK": -0.22, "HSE06": -0.23}}, {"line": "Ga 2p of atom 29", "is": "the nearest metal to an H on metal", "neighbours": "O at 1.91, 1.93, 2.05, 2.10 and 2.12 Å; H at 1.76 Å; nearest metal Ga at 2.99 Å", "from_the_defect_Å": 1.76, "in_the_perfect_film": "O at 1.86, 1.86, 1.87, 2.16 and 2.18 Å; nearest metal In at 3.02 Å", "moved_from_there_Å": 0.11, "initial-state_shift_in_r²SCAN_eV": 0.19, "of_which_the_change_from_the_perfect_film_eV": -0.12, "shift_with_the_hole_eV": {"r²SCAN": 0.01, "LAK": 0.03, "HSE06": 0.01}}, {"line": "In 3d of atom 6", "is": "a metal with a share of the trapped electrons", "neighbours": "O at 2.16, 2.22, 2.23 and 2.34 Å; nearest metal Zn at 2.61 Å", "from_the_defect_Å": 1.88, "in_the_perfect_film": "O at 2.06, 2.08, 2.17, 2.17 and 2.23 Å; nearest metal Ga at 2.97 Å", "moved_from_there_Å": 0.31, "s_electrons_gained_in_r²SCAN": 0.13, "initial-state_shift_in_r²SCAN_eV": 0.4, "of_which_the_change_from_the_perfect_film_eV": 0.34, "shift_with_the_hole_eV": {"r²SCAN": -0.1, "LAK": -0.1, "HSE06": -0.13}}, {"line": "Zn 2p of atom 51", "is": "a metal with a share of the trapped electrons", "neighbours": "O at 1.91 and 1.93 Å; nearest metal In at 2.61 Å", "from_the_defect_Å": 1.48, "in_the_perfect_film": "O at 1.92, 1.94, 2.03 and 2.15 Å; nearest metal Zn at 2.81 Å", "moved_from_there_Å": 0.89, "s_electrons_gained_in_r²SCAN": 0.12, "initial-state_shift_in_r²SCAN_eV": 1.13, "of_which_the_change_from_the_perfect_film_eV": 1.07, "shift_with_the_hole_eV": {"r²SCAN": 0.42, "LAK": 0.35, "HSE06": 0.41}}], "other_atoms_within_4_Å": {"columns": "the atom (and its neighbours), its distance from the defect in Å, its initial-state shift in r²SCAN, and the change in that from the perfect film, in eV", "rows": ["In 19 (5 O and 1 H, was 6 O) 2.02 0.30 0.13", "Zn 70 (3 O, was 4 O) 2.15 1.07 0.44", "O 108 (InGa2) 2.46 -0.11 -0.04", "O 147 (In3Zn) 2.56 0.32 0.14", "O 165 (InGa2Zn, was In2Ga) 2.57 0.29 -0.02", "Zn 52 (4 O) 2.63 0.40 0.34", "O 111 (GaZn2, was GaZn3) 2.72 -0.47 0.22", "O 104 (InGaZn) 2.76 0.07 -0.18", "O 87 (In3Ga) 2.77 0.41 0.01", "O 139 (InGaZn) 2.79 0.03 0.41", "In 22 (5 O) 2.80 0.15 0.17", "O 127 (InGa2Zn) 2.83 0.60 -0.07", "O 119 (Ga3) 2.89 0.25 0.15", "Ga 46 (4 O, was 5 O) 2.96 -0.14 0.20", "O 142 (In3Ga) 3.01 0.63 0.12", "O 126 (In2GaZn, was In2Ga) 3.02 0.03 0.29", "O 96 (GaZn2, was GaZn3) 3.12 -0.24 -0.42", "Ga 36 (4 O) 3.21 0.10 -0.01", "In 10 (5 O) 3.22 -0.04 -0.20", "O 85 (GaZn3) 3.22 0.13 -0.03", "O 160 (InGa2) 3.52 -0.49 -0.11", "O 121 (In3Ga, was In2Ga) 3.63 0.31 0.16", "O 133 (In2Zn) 3.66 -0.04 -0.02", "O 156 (In3) 3.74 -0.41 0.06"]}, "initial-state_shifts_in_r²SCAN_of_the_cell's_95_O": {"mean_change_from_the_perfect_film_of_the_18_within_4_Å_eV": 0.01, "greatest_eV": {"here": 1.08, "at_the_same_sites_in_the_perfect_film": 0.98}, "number_over_+0.8_eV": {"here": 1, "at_the_same_sites_in_the_perfect_film": 1}}, "rough_addition_to_the_shifts_beside_the_defect_if_it_were_alone,_with_no_background_or_free_carriers,_as_a_point_charge_in_the_film's_calculated_static_permittivity_eV": -0.21, "mean_seconds_for_one_hole_on_16_vCPUs,_with_the_last_two_starting_from_r²SCAN's_orbitals": {"the start in PBEsol": 260, "r²SCAN": 506, "LAK": 524, "HSE06": 3118}, "run_times": ["r²SCAN ground state, with core levels and field gradients, in VASP, 2 runs (168 atoms): 610 to 657 s each on 16 vCPUs (Intel Xeon).", "single points with a core hole in r²SCAN, then LAK, then HSE06, in VASP, 4 runs (168 atoms): 3,882 to 5,068 s each on 16 vCPUs (AMD EPYC, Intel Xeon).", "LAK ground state, with core levels and field gradients, in VASP (168 atoms): 948 s on 16 vCPUs (AMD EPYC).", "HSE06 ground state, with core levels and field gradients, in VASP (168 atoms): 3,401 s on 16 vCPUs (Intel Xeon)."]}